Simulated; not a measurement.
{"formula": "Co4Zn5", "space_group": "I4/mmm", "property": "Bader charges", "method": {"name": "r²SCAN, with Bader's analysis of the density", "program": "our DFT code", "known_error": "In our tests on over 100 crystals, our DFT code's and VASP's mean charges of an element differed by 0.01 e in the median, and by about 0.3 e at most, in perchlorates, where our DFT code's match a calculation with all the electrons."}, "notes": ["Sites are numbered by element in the order of the structure's list, and are given only where an element's atoms differ by 0.05 e or more.", "A Bader charge is not an oxidation state: in a salt it's usually smaller, and in an alloy it also counts how the atoms share the space.", "Our own script averages the atoms' charges, and gives any maximum of the density on a bond between two like atoms of a non-metal or metalloid to those atoms.", "Electrons between the atoms, as in an electride, count as an atom's unless the density has a maximum there.", "The remaining notes are on the crystal's structure and ground state.", "r²SCAN puts the magnetic metals Cr, Fe and Co too low in energy beside many of their compounds, so one that has been made can seem unstable, most of all where that element is among its competing phases.", "r²SCAN can give a metal moments that are too large, or that the real one lacks, and can choose the wrong order."], "structure": {"cell": {"a": 7.737, "c": 3.691}, "sites": [["Co", "8i", 0.3385, 0, 0], ["Zn", "2a", 0, 0, 0], ["Zn", "8h", 0.3298, 0.3298, 0]], "relaxed_in": "r²SCAN", "starting_structure": "a calculated one from the Alexandria database"}, "values": {"mean_charges_e": {"Co": -0.06, "Zn": 0.05}, "charges_of_unlike_sites_e": {"Zn1": -0.03, "Zn2": 0.07}, "mean_basin_volumes_Å3": {"Co": 12.2, "Zn": 12.3}}, "ground_state": {"method": "r²SCAN", "program": "our DFT code", "energy_above_hull_meV_per_atom": 66, "magnetic_order": "ferromagnetic"}, "run_times": {"this_property": ["Our DFT code, r²SCAN single point with Bader charges (9 atoms, 1,296 k-points, spin-polarised): 34 s on 16 vCPUs (AMD EPYC)."]}}